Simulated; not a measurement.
{"formula": "ScMg4Zn7", "space_group": "P3m1", "property": "electric field gradients and quadrupole couplings", "method": {"name": "r²SCAN", "program": "dft", "known_error": "In our tests on 74 crystals, 83 quadrupole couplings of various elements lay typically 10% from the measured ones, and within 25% four times in five, though small ones can be far off."}, "notes": ["The gradients are for atoms at rest. Vzz is the tensor's principal value of largest size. A coupling is the size of eQVzz/h, for the isotope's tabulated quadrupole moment Q (Stone, IAEA, INDC(NDS)-0833, 2021). A site's number counts its element's sites in the structure's order."], "values": {"sites": {"Sc": {"Vzz_1e21_V_per_m2": -0.29, "asymmetry": 0.0, "Vzz_axis": "along c (towards a neighbouring Mg)", "isotope": "45Sc", "quadrupole_coupling_size_MHz": 1.55, "highest_NQR_line_MHz": 0.332}, "Mg1": {"Vzz_1e21_V_per_m2": 0.18, "asymmetry": 0.0, "isotope": "25Mg", "quadrupole_coupling_size_MHz": 0.881, "highest_NQR_line_MHz": 0.264}, "Mg2": {"Vzz_1e21_V_per_m2": 0.76, "asymmetry": 0.0, "isotope": "25Mg", "quadrupole_coupling_size_MHz": 3.63, "highest_NQR_line_MHz": 1.09}, "Mg3": {"Vzz_1e21_V_per_m2": 0.53, "asymmetry": 0.0, "isotope": "25Mg", "quadrupole_coupling_size_MHz": 2.55, "highest_NQR_line_MHz": 0.766}, "Mg4": {"Vzz_1e21_V_per_m2": -1.14, "asymmetry": 0.0, "isotope": "25Mg", "quadrupole_coupling_size_MHz": 5.51, "highest_NQR_line_MHz": 1.65}, "Zn1": {"Vzz_1e21_V_per_m2": 0.51, "asymmetry": 0.0, "isotope": "67Zn", "quadrupole_coupling_size_MHz": 1.51, "highest_NQR_line_MHz": 0.452}, "Zn2": {"Vzz_1e21_V_per_m2": 1.73, "asymmetry": 0.73, "isotope": "67Zn", "quadrupole_coupling_size_MHz": 5.1, "highest_NQR_line_MHz": 1.41}, "Zn3": {"Vzz_1e21_V_per_m2": -2.45, "asymmetry": 0.31, "isotope": "67Zn", "quadrupole_coupling_size_MHz": 7.24, "highest_NQR_line_MHz": 2.13}}}, "structure": {"cell": {"a": 5.2, "c": 8.656}, "sites": [["Sc", "1a", 0, 0, 0], ["Mg", "1a", 0, 0, 0.3663], ["Mg", "1b", "1/3", "2/3", 0.5075], ["Mg", "1b", "1/3", "2/3", 0.8758], ["Mg", "1c", "2/3", "1/3", 0.4409], ["Zn", "1c", "2/3", "1/3", 0.9389], ["Zn", "3d", 0.4964, 0.5036, 0.1802], ["Zn", "3d", 0.8379, 0.1621, 0.6965]], "relaxed_in": "r²SCAN", "starting_structure": "a calculated one, made by putting other elements into a structure from the Materials Project or the Crystallography Open Database and relaxing it with the learned potential PET-OMat"}, "ground_state": {"method": "r²SCAN", "program": "dft", "energy_above_hull_meV_per_atom": 23, "magnetic_order": "none"}, "notes_on_the_results": {"notes": ["At Mg1, Mg2, Mg3, Mg4, Zn1, Zn2 and Zn3, a coarser mesh of k-points may change the gradient by up to a quarter, or by 0.04 × 10²¹ V/m² where it is small."]}, "run_times": {"this_property": ["r²SCAN single point with electric field gradients (12 atoms, 1,125 k-points): 18 s on 16 vCPUs (AMD EPYC).", "r²SCAN single point with electric field gradients (12 atoms, 450 k-points): 38 s on 4 vCPUs (AMD EPYC).", "Together these used 7.3 vCPU-minutes."]}}